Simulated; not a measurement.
{"formula": "V2Rh9Cu", "space_group": "P4/mmm", "property": "plasma frequency and Fermi velocity", "method": {"name": "r²SCAN", "program": "The DFT code and BoltzTraP2 26.3.1", "known_error": "In our tests on 28 metals, its plasma frequencies missed the measured ones by 13% in the median and were mostly too high, most of all in the magnets Fe and FeSn, at 1.7 and 2.6 times the measured."}, "notes": ["BoltzTraP2 interpolated the bands from 2052 irreducible k-points. The sums over the Fermi surface are at 300 K, without spin–orbit coupling. The plasma frequency is Drude's, unscreened. All electrons are taken to have one mean free path λ, which isn't calculated. Correlations that make electrons heavier are left out."], "values": {"plasma_frequency_eV": 5.03, "rms_fermi_velocity_1e5_m_per_s": 4.03, "resistivity_times_mean_free_path_1e-16_ohm_m2": 8.73, "lowest_plasma_frequency_eV": 4.19, "highest_plasma_frequency_eV": 5.4, "resistivity_times_mean_free_path_along_best_axis_1e-16_ohm_m2": 7.54, "resistivity_times_mean_free_path_along_worst_axis_1e-16_ohm_m2": 12.8}, "structure": {"cell": {"a": 3.772, "c": 11.3}, "sites": [["V", "2g", 0, 0, 0.3273], ["Rh", "1c", 0.5, 0.5, 0], ["Rh", "2e", 0, 0.5, 0.5], ["Rh", "2h", 0.5, 0.5, 0.3352], ["Rh", "4i", 0, 0.5, 0.1706], ["Cu", "1a", 0, 0, 0]], "relaxed_in": "r²SCAN", "starting_structure": "a calculated one from the Alexandria database"}, "ground_state": {"method": "r²SCAN", "program": "dft", "energy_above_hull_meV_per_atom": 14, "magnetic_order": "none"}, "notes_on_the_results": {"notes": ["The plasma frequency is 5.40 eV in the ab plane and 4.19 along c, with a root mean square of 5.03. On their own k-mesh, these sums have 0.80 states per eV and atom at the Fermi level.", "The resistivity times λ is 7.54 × 10⁻¹⁶ Ω m² in the ab plane and 12.8 along c, with a harmonic mean of 8.73."]}, "run_times": {"this_property": ["r²SCAN single point with band energies (12 atoms, 288 k-points, bands at 56 k-points): 30 s on 4 vCPUs (AMD EPYC).", "r²SCAN single point with band energies, 10 runs (12 atoms, 288 k-points): from 13 s (bands at 320 k-points) to 43 s (bands at 774 k-points) on 16 vCPUs, summing to 3.6 min.", "BoltzTraP2, band interpolation and Boltzmann transport, 5 runs (12 atoms, 16 bands): from 4 s (56 irreducible k-points) to 39 s (2,052 irreducible k-points) on 4 vCPUs (AMD EPYC), summing to 65 s.", "Together these used 64 vCPU-minutes."]}}